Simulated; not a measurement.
{"formula": "MgSe2O5", "space_group": "Pbcn", "property": "point defect", "of": {"defect": "C on O's site", "site": ["O", "4c", 0, 0.4315, 0.25]}, "method": {"name": "DD-RSH-CAM supercell at one k-point, with the atoms held where r²SCAN left them after a search in PBEsol, and corrected for its size", "program": "VASP 6.6.1, with our DFT code for the band gap and the permittivities, and pydefect 0.10.1 for the correction", "known_error": "Four deep acceptors' levels were 0.4 to 1.2 eV deeper than measured."}, "notes": ["In our tests on nine oxides of Zn, Cd or main-group metals, DD-RSH-CAM's gap was always wider than the measured one, by 0.7 eV on average. So this gap may be too wide, and levels may lie nearer one edge or both than is given.", "The remaining notes are on the crystal's structure and ground state.", "The gap in r²SCAN is typically 20 to 30% too narrow, by our tests."], "caution": "Some of these results are doubtful; see the notes after them.", "structure": {"cell": {"a": 6.825, "b": 10.39, "c": 6.044}, "sites": [["Mg", "4c", 0, 0.0601, 0.25], ["Se", "8d", 0.1329, 0.3456, 0.0304], ["O", "4c", 0, 0.4315, 0.25], ["O", "8d", 0.1576, 0.0679, 0.5477], ["O", "8d", 0.1912, 0.2086, 0.1572]], "relaxed_in": "r²SCAN", "starting_structure": "a calculated one from the Materials Project"}, "values": {"host_band_gap_eV": 5.83, "stable_charges": [2, 1, 0, -2], "further_charges_may_be_stable": true, "transition_levels": [{"charges": "+2/+1", "above_valence_band_eV": 1.78, "below_conduction_band_eV": 4.05}, {"charges": "+1/0", "above_valence_band_eV": 3.09, "below_conduction_band_eV": 2.74}, {"charges": "0/-2", "above_valence_band_eV": 3.64, "below_conduction_band_eV": 2.19}]}, "ground_state": {"method": "r²SCAN", "program": "our DFT code", "energy_above_hull_meV_per_atom": 0, "magnetic_order": "none"}, "notes_on_the_results": {"notes": ["Charges from +4 to −2 were calculated, in a supercell of 128 atoms whose images lie 12.4 Å apart. There, at one mean-value k-point, away from Γ, VASP relaxed 25 defect structures with PBEsol, and then, with r²SCAN, the best at each charge that the defect held. A relaxation stops, often at its first step in the second functional, once it is predicted to gain under 4 meV more in the first or 8 meV in the second, and that gain is counted. One that runs out of steps may have up to 50 meV left. The size correction (after Kumagai and Oba) uses a static permittivity of 6.8 to 11.4 by axis. Of three sites it is on the one that is lowest at a charge of −2, by 0.36 and 1.30 eV in PBEsol. Its other charges were started only there, and on another site its levels may differ.", "VASP then ran DD-RSH-CAM on seven of the defect's structures and on the perfect cell, with the atoms held. Those are the states that were stable in r²SCAN or might become so, and the hybrid hasn't tested any other charge. The valence-band top is the perfect cell's highest level, moved by r²SCAN's step from its k-point to the true top, and the gap of 5.8 eV is DD-RSH-CAM's by our DFT code. DD-RSH-CAM's share of exact exchange falls from 100% at short range to 29% at long range, which is the inverse of the crystal's electronic permittivity, and is half way between at 0.4 Å.", "A charge of +4 or +3 isn't counted, since in r²SCAN the last carrier at +3 lies on the host, and is repelled by the defect.", "As the Fermi level rises through the gap, the defect's charge seems to go from +4 to +3, then +2, then +1, then 0, then −2. (+4/+3) isn't settled, and came out 0.14 eV above the valence-band top and 5.69 eV below the conduction-band bottom. (+3/+2) isn't settled, and came out 1.76 eV above the valence-band top and 4.07 eV below the conduction-band bottom. (+2/+1) lies 1.78 eV above the valence-band top and 4.05 eV below the conduction-band bottom. (+1/0) lies 3.09 eV above the valence-band top and 2.74 eV below the conduction-band bottom. (0/−2) lies 3.64 eV above the valence-band top and 2.19 eV below the conduction-band bottom. It takes more than one electron at once (negative U), and there the charge −1 lies 0.23 eV higher.", "Counting from the valence-band top, the study from r²SCAN's energies, in HSE06's gap of 4.4 eV, has (+3/+2) at 0.51 eV; (+2/+1) at 1.24 eV; (+1/0) at 2.27 eV; (0/−2) at 2.53 eV. That puts (+3/+2) 3.89 eV, (+2/+1) 3.15 eV, (+1/0) 2.12 eV and (0/−2) 1.87 eV below HSE06's conduction-band bottom. Not all of that study's levels are settled.", "At a charge of −2, it has 1 O at 1.28 Å and 1 Se at 1.97 Å, where O had 2 Se at 1.84 Å (of which 1 Se is now 2.17 Å away), and lies 0.6 Å off the site, and one O atom has moved 1.8 Å towards the defect's site. At a charge of 0, it has 1 O at 1.25 Å and 1 Se at 1.79 Å, where O had 2 Se at 1.84 Å (of which 1 Se is now 4.06 Å away), and lies 1.6 Å off the site, and one Se atom has moved 1.1 Å off its site. At a charge of +1, with one unpaired electron and 61% of the atoms' spin on one Se, it has 1 O at 1.20 Å, where O had 2 Se at 1.84 Å (of which 2 Se are now 2.08 to 2.23 Å away), and lies 0.7 Å off the site, and 2 O atoms have moved 1.0 to 1.3 Å towards the defect's site. At a charge of +2, it has 1 O at 1.19 Å, where O had 2 Se at 1.84 Å (of which 2 Se are now 2.13 to 2.44 Å away), and lies 1.0 Å off the site, and one Se atom has moved 1.2 Å away from the defect's site. At a charge of +3, with one unpaired electron and 81% of the atoms' spin on one Se and one O, it has 1 O at 1.15 Å, where O had 2 Se at 1.84 Å (of which 2 Se are now 2.55 to 3.06 Å away), and lies 1.1 Å off the site, and one Se atom has moved 1.3 Å away from the defect's site.", "At a charge of +3, DD-RSH-CAM leaves a force of 2.8 eV/Å, net of any in the perfect cell, on an atom, so that state might gain up to some tenths of an eV by relaxing.", "That near the valence-band top, and at so high a charge, (+4/+3) may not lie in the gap at all, given the error of the correction for the cell's size.", "No charge more positive than +4 was calculated, though it may reach one, so a level may be missing. Only the nearest neighbours are listed, so longer bonds may be left out."]}, "run_times": {"this_property": ["Our DFT code, r²SCAN DFPT permittivity and Born charges with their ground state (32 atoms, 24 k-points, further k-points of its own for the field's response): 32 s on 16 vCPUs (AMD EPYC).", "Our DFT code, RPA@r²SCAN dielectric matrix at one q-point with its ground state (32 atoms, 2 k-points, 1,788 empty bands, 150 eV screening cutoff): 86 s on 16 vCPUs (AMD EPYC).", "Our DFT code, DD-RSH-CAM single point (32 atoms, 18 k-points): 2.7 min on 16 vCPUs (AMD EPYC).", "Our DFT code, DD-RSH-CAM's screened stand-in single point with band energies (32 atoms, 18 k-points, bands at 1 k-point): 2.6 min on 16 vCPUs (AMD EPYC).", "Our DFT code, r²SCAN single point (32 atoms, 24 k-points): 16 s on 4 vCPUs (AMD EPYC).", "Our DFT code, HSE06 single point with band energies (32 atoms, 18 k-points, bands at 1 k-point): 92 s on 16 vCPUs (AMD EPYC).", "Our DFT code, r²SCAN single point with band energies (32 atoms, 75 k-points, bands at 4 k-points): 11 s on 16 vCPUs (AMD EPYC).", "Our DFT code, r²SCAN DFPT Γ-point phonons, permittivity and Born charges with their ground state (32 atoms, 24 k-points, further k-points of its own for the field's response): 2.1 min on 16 vCPUs (AMD EPYC).", "pydefect, finite-size charge corrections, 33 runs: 2 to 3 s each on 4 vCPUs (AMD EPYC), summing to 82 s.", "Its runs, timed or not, include those on the perfect crystal, and the semilocal search for the defect's structures."]}}